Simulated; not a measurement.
{"series": "Core levels of the products of the adsorption of fluorinating gases on amorphous HfO₂ with 6.7 F per nm²", "what_changes": "the gas", "about": "These values are gathered from the members' own records, and the series may have further members that aren't given here. A pair of members is compared in the methods that have both. The methods disagree on it if two put it in opposite orders, each by more than any stated margin, and it's otherwise too close to tell if one is within that margin. Signs are counted likewise. A percentage is null where the mean size is within the margin. Agreement between methods doesn't show that they're right.", "quantities": [{"quantity": "F 1s binding energy from the clean face's vacuum level, in eV", "methods_and_checks": ["Plane-wave PAW DFT in VASP 6.6.1, as the difference of total energies with and without a core hole, corrected on a surface for the hole's periodic images. Each functional takes the same structure, which r²SCAN+rVV10 in our DFT code relaxed, mostly from a learned potential's proposal. Each element's binding energies are tied to one measured line, so the functionals' agreement on their size shows little, and it's their changes between members that test them. The runs have a frozen core, and on our test molecules r²SCAN's 2p shifts of Al, Si, P and S were on average 6 to 7% larger than all-electron PySCF's, by up to 0.6 eV, and some metals' were off by as large a share or more. A small shift whose initial- and final-state parts nearly cancel can be off by a larger one. A member with unlike atoms of an element gives the sort that its note names. Unless the quantity names an element, that atom can be of another element from one member to the next, as the one that binds comes first. Outside metals each face has its own zero, its vacuum level, so a change of binding energy between faces includes that of their potentials, and spectra wouldn't show it as it stands. Members can differ in their site and coverage, and their own records have the known errors."], "members": [{"member": "HF", "note": "1s of F, bonded to Hf of the surface; its sort is unchecked against measurements", "r²SCAN": 689.4, "HSE06": 689.34, "PBEsol": 689.43}, {"member": "F2", "note": "1s of F, bonded to 2 Hf of the surface; its sort is unchecked against measurements", "r²SCAN": 690.11, "HSE06": 690.03, "PBEsol": 690.09}, {"member": "NF3", "note": "1s of F, bonded to 4 Hf of the surface; its sort is unchecked against measurements", "r²SCAN": 691.27, "HSE06": 691.21, "PBEsol": 691.19}, {"member": "ClF3", "note": "1s of F, bonded to 2 Hf of the surface; its sort is unchecked against measurements", "r²SCAN": 689.99, "HSE06": 689.92, "PBEsol": 689.97}, {"member": "XeF2", "note": "1s of F, bonded to 2 Hf of the surface; its sort is unchecked against measurements", "r²SCAN": 691.57, "HSE06": 691.54, "PBEsol": 691.48}], "agreement": {"margin": 0.1, "all methods": {"on_each_member's_sign": {"agree": 5, "disagree": 0}, "on_each_pair's_order": {"agree": 10, "disagree": 0}}, "HSE06 against r²SCAN": {"on_each_member's_sign": {"agree": 5, "disagree": 0}, "on_each_pair's_order": {"agree": 10, "disagree": 0}, "mean_difference": -0.06, "mean_absolute_difference_as_percent_of_the_mean_size": 0.0, "mean_absolute_difference_in_changes_between_members_as_percent_of_their_mean_size": 2.0}, "PBEsol against r²SCAN": {"on_each_member's_sign": {"agree": 5, "disagree": 0}, "on_each_pair's_order": {"agree": 10, "disagree": 0}, "mean_difference": -0.036, "mean_absolute_difference_as_percent_of_the_mean_size": 0.0, "mean_absolute_difference_in_changes_between_members_as_percent_of_their_mean_size": 5.3}}}, {"quantity": "shift of the named atom's line from the free molecule's, in eV", "methods_and_checks": ["Plane-wave PAW DFT in VASP 6.6.1, as the difference of total energies with and without a core hole, corrected on a surface for the hole's periodic images. Each functional takes the same structure, which r²SCAN+rVV10 in our DFT code relaxed, mostly from a learned potential's proposal. Each element's binding energies are tied to one measured line, so the functionals' agreement on their size shows little, and it's their changes between members that test them. The runs have a frozen core, and on our test molecules r²SCAN's 2p shifts of Al, Si, P and S were on average 6 to 7% larger than all-electron PySCF's, by up to 0.6 eV, and some metals' were off by as large a share or more. A small shift whose initial- and final-state parts nearly cancel can be off by a larger one. A member with unlike atoms of an element gives the sort that its note names. Unless the quantity names an element, that atom can be of another element from one member to the next, as the one that binds comes first. Outside metals each face has its own zero, its vacuum level, so a change of binding energy between faces includes that of their potentials, and spectra wouldn't show it as it stands. Members can differ in their site and coverage, and their own records have the known errors."], "members": [{"member": "HF", "note": "1s of F, bonded to Hf of the surface; counted from free HF's F bonded to H; its sort is unchecked against measurements", "r²SCAN": -4.91, "HSE06": -4.97, "PBEsol": -4.88}, {"member": "F2", "note": "1s of F, bonded to 2 Hf of the surface; counted from free F2's F bonded to F; its sort is unchecked against measurements", "r²SCAN": -6.63, "HSE06": -6.7, "PBEsol": -6.76}, {"member": "NF3", "note": "1s of F, bonded to 4 Hf of the surface; counted from free NF3's F bonded to N; its sort is unchecked against measurements", "r²SCAN": -3.52, "HSE06": -3.64, "PBEsol": -3.59}, {"member": "ClF3", "note": "1s of F, bonded to 2 Hf of the surface; counted from free ClF3's F bonded to Cl (the mean of 3 such atoms, at 693.16 eV in r²SCAN, which lie from 692.35 to 694.77); its sort is unchecked against measurements", "r²SCAN": -3.17, "HSE06": -3.2, "PBEsol": -3.2}, {"member": "XeF2", "note": "1s of F, bonded to 2 Hf of the surface; counted from free XeF2's F bonded to Xe; its sort is unchecked against measurements", "r²SCAN": 0.22, "HSE06": 0.32, "PBEsol": 0.01}], "agreement": {"margin": 0.1, "all methods": {"on_each_member's_sign": {"agree": 4, "disagree": 0, "too_close_to_tell": 1}, "on_each_pair's_order": {"agree": 10, "disagree": 0}}, "HSE06 against r²SCAN": {"on_each_member's_sign": {"agree": 5, "disagree": 0}, "on_each_pair's_order": {"agree": 10, "disagree": 0}, "mean_difference": -0.036, "mean_absolute_difference_as_percent_of_the_mean_size": 2.1, "mean_absolute_difference_in_changes_between_members_as_percent_of_their_mean_size": 3.1}, "PBEsol against r²SCAN": {"on_each_member's_sign": {"agree": 4, "disagree": 0, "too_close_to_tell": 1}, "on_each_pair's_order": {"agree": 10, "disagree": 0}, "mean_difference": -0.082, "mean_absolute_difference_as_percent_of_the_mean_size": 2.5, "mean_absolute_difference_in_changes_between_members_as_percent_of_their_mean_size": 3.8}}}, {"quantity": "shift from the substrate's own line, of a surface atom that the species has changed, in eV", "methods_and_checks": ["Plane-wave PAW DFT in VASP 6.6.1, as the difference of total energies with and without a core hole, corrected on a surface for the hole's periodic images. Each functional takes the same structure, which r²SCAN+rVV10 in our DFT code relaxed, mostly from a learned potential's proposal. Each element's binding energies are tied to one measured line, so the functionals' agreement on their size shows little, and it's their changes between members that test them. The runs have a frozen core, and on our test molecules r²SCAN's 2p shifts of Al, Si, P and S were on average 6 to 7% larger than all-electron PySCF's, by up to 0.6 eV, and some metals' were off by as large a share or more. A small shift whose initial- and final-state parts nearly cancel can be off by a larger one. A member with unlike atoms of an element gives the sort that its note names. Unless the quantity names an element, that atom can be of another element from one member to the next, as the one that binds comes first. Outside metals each face has its own zero, its vacuum level, so a change of binding energy between faces includes that of their potentials, and spectra wouldn't show it as it stands. Members can differ in their site and coverage, and their own records have the known errors."], "members": [{"member": "HF", "note": "4f7/2 of surface Hf bonded to 5 O and F, and to F of the species; its sort is unchecked against measurements", "r²SCAN": 0.51, "HSE06": 0.52, "PBEsol": 0.47}, {"member": "F2", "note": "4f7/2 of surface Hf bonded to 5 O and F, and to F of the species; its sort is unchecked against measurements", "r²SCAN": 0.35, "HSE06": 0.34, "PBEsol": 0.32}, {"member": "NF3", "note": "4f7/2 of surface Hf bonded to 4 O and F, and to 2 F of the species; its sort is unchecked against measurements", "r²SCAN": 0.39, "HSE06": 0.38, "PBEsol": 0.36}, {"member": "ClF3", "note": "4f7/2 of surface Hf bonded to 5 O and F, and to F of the species; its sort is unchecked against measurements", "r²SCAN": 0.62, "HSE06": 0.62, "PBEsol": 0.59}, {"member": "XeF2", "note": "4f7/2 of surface Hf bonded to 5 O and F, and to F of the species; its sort is unchecked against measurements", "r²SCAN": 0.42, "HSE06": 0.43, "PBEsol": 0.39}], "agreement": {"margin": 0.1, "all methods": {"on_each_member's_sign": {"agree": 5, "disagree": 0}, "on_each_pair's_order": {"agree": 5, "disagree": 0, "too_close_to_tell": 5}}, "HSE06 against r²SCAN": {"on_each_member's_sign": {"agree": 5, "disagree": 0}, "on_each_pair's_order": {"agree": 5, "disagree": 0, "too_close_to_tell": 5}, "mean_difference": 0.0, "mean_absolute_difference_as_percent_of_the_mean_size": 1.7, "mean_absolute_difference_in_changes_between_members_as_percent_of_their_mean_size": 9.1}, "PBEsol against r²SCAN": {"on_each_member's_sign": {"agree": 5, "disagree": 0}, "on_each_pair's_order": {"agree": 6, "disagree": 0, "too_close_to_tell": 4}, "mean_difference": -0.032, "mean_absolute_difference_as_percent_of_the_mean_size": 7.0, "mean_absolute_difference_in_changes_between_members_as_percent_of_their_mean_size": 3.0}}}]}